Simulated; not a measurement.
{"formula": "AgBSe2", "space_group": "P-1", "property": "electric field gradients and quadrupole couplings", "method": {"name": "r²SCAN+rVV10", "program": "dft", "known_error": "In our tests on 74 crystals, 83 quadrupole couplings of various elements lay typically 10% from the measured ones, and within 25% four times in five, though small ones can be far off."}, "notes": ["The gradients are for atoms at rest. Vzz is the tensor's principal value of largest size. A coupling is the size of eQVzz/h, for the isotope's tabulated quadrupole moment Q (Stone, IAEA, INDC(NDS)-0833, 2021). A site's number counts its element's sites in the structure's order.", "The remaining notes are on the crystal's structure and ground state.", "r²SCAN+rVV10 puts Cu's and Ag's filled d levels too high, so such a compound's gap is typically 0.6 to 1.1 eV too narrow, and can close."], "caution": "Some of these results are doubtful; see the notes after them.", "values": {"sites": {"Ag1": {"Vzz_1e21_V_per_m2": -16.3, "asymmetry": 0.44}, "Ag2": {"Vzz_1e21_V_per_m2": -19.1, "asymmetry": 0.23}, "B": {"Vzz_1e21_V_per_m2": 2.19, "asymmetry": 0.1, "Vzz_axis": "at 89° to its shortest bond (to Se)", "isotope": "11B", "quadrupole_coupling_size_MHz": 2.15, "highest_NQR_line_MHz": 1.08}, "Se1": {"Vzz_1e21_V_per_m2": 18.5, "asymmetry": 0.82}, "Se2": {"Vzz_1e21_V_per_m2": -20.5, "asymmetry": 0.17}}}, "structure": {"cell": {"a": 5.893, "b": 6.442, "c": 6.027, "alpha": 77.5, "beta": 63.34, "gamma": 87.25}, "sites": [["Ag", "1a", 0, 0, 0], ["Ag", "1d", 0.5, 0, 0], ["B", "2i", 0.1535, 0.3873, 0.8699], ["Se", "2i", 0.1045, 0.4382, 0.2003], ["Se", "2i", 0.3988, 0.2142, 0.6583]], "relaxed_in": "r²SCAN+rVV10", "starting_structure": "a calculated one from the Alexandria database"}, "ground_state": {"method": "r²SCAN+rVV10", "program": "dft", "energy_above_hull_meV_per_atom": 144, "magnetic_order": "none"}, "notes_on_the_results": {"notes": ["By Löwdin's projections, B's p orbital along the axis of Vzz holds 0.66 electrons, and the two across it 0.82 each on average. These counts move charge from anions to cations, so they compare only between sites with like neighbours, and to about 0.03 electron. In our tests an imbalance of under 0.2 electron followed the gradient poorly.", "Where the asymmetry is near 1, Vzz's sign and axis say little.", "The remaining notes are on the crystal's structure and ground state.", "Another structure of this formula, one built by analogy with a form of CuBSe₂, in space group I-42d, lies 98 meV per atom below the crystal."]}, "run_times": {"this_property": ["r²SCAN+rVV10 single point with electric field gradients (8 atoms, 210 k-points): 11 s on 16 vCPUs (AMD EPYC).", "r²SCAN+rVV10 single point (8 atoms, 210 k-points): 15 s on 16 vCPUs (AMD EPYC).", "Together these used 6.9 vCPU-minutes."]}}